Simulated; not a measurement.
{"formula": "KLiHg2Br6", "space_group": "R-3", "property": "relaxed structure and formation energy", "method": {"name": "r²SCAN+rVV10", "program": "dft"}, "notes": ["A learned potential took the relaxation's first steps, and DFT finished it. No distortion of lower symmetry was looked for, except any that an order of spins or orbitals brings, so the crystal may be unstable against one.", "The values with spin–orbit coupling rest on a further run, with no atom moved. All the others leave it out.", "The hull is built from a list of measured and predicted phases of these elements, in the same method. Most of those were relaxed by a learned potential and then loosely by DFT, which in a few left the potential's cell as it was.", "The formation energy is relative to bcc K, bcc Li, solid Hg and solid Br₂.", "Our list of phases has no other structure of this formula, so none was compared.", "The gap of a halide in r²SCAN+rVV10 is typically 25 to 35% too narrow, by our tests."], "structure": {"cell": {"a": 7.362, "c": 20.054}, "sites": [["K", "3a", 0, 0, 0], ["Li", "3b", 0, 0, 0.5], ["Hg", "6c", 0, 0, 0.2427], ["Br", "18f", 0.0061, 0.3013, 0.4214]], "relaxed_in": "r²SCAN+rVV10", "before_relaxation": {"source": "a calculated one from the Alexandria database", "space_group": "R-3", "cell": {"a": 7.393, "c": 22.404}, "sites": [["K", "3a", 0, 0, 0], ["Li", "3b", 0, 0, 0.5], ["Hg", "6c", 0, 0, 0.2345], ["Br", "18f", 0.0006, 0.3014, 0.4258]]}}, "values": {"formation_energy_eV_per_atom": -1.019, "energy_above_hull_meV_per_atom": 59, "cohesive_energy_eV_per_atom": 2.31, "band_gap_eV": 2.71, "gap_is_direct": true, "least_direct_gap_eV": 2.71, "density_g_per_cm3": 4.9, "volume_Å3_per_atom": 31.38, "magnetic_order": "none", "formation_energy_with_spin_orbit_eV_per_atom": -1.017, "band_gap_with_spin_orbit_eV": 2.62, "least_direct_gap_with_spin_orbit_eV": 2.62, "dimensions_of_bonding": 3, "is_polar": false, "nearest_neighbours_Å": {"Hg–Br": 2.56, "Li–Br": 2.7, "K–Br": 3.16}, "neighbours": {"K": "6 Br at 3.16 Å [KBr₆ octahedron]", "Li": "6 Br at 2.70 Å [LiBr₆ octahedron]", "Hg": "3 Br at 2.56 Å [HgBr₃ trigonal plane]", "Br": "1 Hg at 2.56 Å, 1 Li at 2.70 Å and 1 K at 3.16 Å"}, "lowest_mixture_of_other_formulas": [{"formula": "KHgBr3", "space_group": "Pnma", "share_of_atoms": 0.5, "formation_energy_eV_per_atom": -1.136, "structure_is_by_analogy": true}, {"formula": "HgBr2", "space_group": "Cmc2_1", "share_of_atoms": 0.3, "formation_energy_eV_per_atom": -0.542, "structure_is_from": "the Materials Project"}, {"formula": "LiBr", "space_group": "Fm-3m", "share_of_atoms": 0.2, "formation_energy_eV_per_atom": -1.736, "structure_is_from": "the Materials Project"}], "energy_above_that_mixture_meV_per_atom": 59}, "notes_on_the_results": {"notes": ["Through its 6 Br, Li shares corners with 6 Hg. Through its 3 Br, Hg shares corners with 3 Li. That count leaves out K.", "No moments survive from a start with parallel spins.", "The band gap is direct, at Γ."], "on_the_method": {"known_error": "On compounds with a large volume per atom in our tests, it missed measured formation enthalpies by 0.06 eV per atom and volumes by 1.7% on average. Its competing phases and elements may have used any of our builds. Put on one zero, their energies agreed within 0.13 meV per atom in nine of ten, but about one magnetic run in fifty ended in another state."}}, "run_times": {"relaxation_and_ground_state": ["The learned potential PET-MAD, first guess at the structure, which DFT may not use (10 atoms): 8 s on 4 vCPUs (AMD EPYC).", "r²SCAN+rVV10 single point, 3 runs (10 atoms): from 9 s (25 k-points) to 19 s (5×5×5 k-mesh) on 4 vCPUs (Intel Xeon), summing to 42 s.", "r²SCAN+rVV10 relaxation, 2 runs (10 atoms): 11 s (3×3×3 k-mesh, 2 steps) and 44 s (32 k-points, 8 steps) on 4 vCPUs (Intel Xeon).", "r²SCAN+rVV10 single point with band energies (10 atoms, 3×3×3 k-mesh, bands at 50 k-points): 7 s on 16 vCPUs (Intel Xeon).", "r²SCAN+rVV10 single point with band energies (10 atoms, 3×3×3 k-mesh, bands at 3 k-points): 12 s on 4 vCPUs (Intel Xeon).", "r²SCAN+rVV10+SOC single point with band energies (10 atoms, 25 k-points, bands at 7 k-points): 8 s on 16 vCPUs (Intel Xeon).", "Together these used 12 vCPU-minutes."]}}